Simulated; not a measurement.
{"subject": "Diffusion of one Rh adatom on one layer of pseudomorphic Ir on Rh(111)", "series": ["Adatoms on one layer of pseudomorphic Ir on Rh(111), in which the adatom changes", "Rh adatoms on Rh(111), with a pseudomorphic cap beneath them, in which the cap changes"], "substrate": "The cell has Ir₁₆Rh₄₈ and one adatom, in 10.69 × 10.69 Å at 60°, and is 22.1 Å high. It was cut from the fcc crystal (a = 3.780 Å in PBEsol), with close-packed rows along x, and its lowest 32 atoms are held. The added element's arrangement is a chosen model, begun on the sites that continue the metal's own stacking, and wasn't compared with others, such as mixed, clustered or misfitted ones. The clean slab was relaxed in each semilocal method, also from one random shake, which found nothing lower by over 0.02 eV. No other reconstruction was tried, whatever the real face does.", "method": {"PBEsol": "Plane-wave PAW in the DFT code, with a cutoff of 420 eV (the middle of a smooth one), 3 × 3 k-points centred on Γ, Gaussian smearing of 0.15 eV extrapolated to zero, and a dipole correction. Sites and saddles were run without spin, unless a test of each found a lower magnetic state. Each site and saddle is converged to 0.03 eV/Å on DFT's own forces, and each saddle's DFT curvature along its path is negative or nearly zero, unless a doubt says otherwise. Forces had an SCF tolerance of 1e-6 eV an atom, which is looser than the default. Each energy had the default, and the program's search for lower electronic states. In a magnetic slab that search keeps the order of the slab's moments.", "r²SCAN+rVV10": "Converged in the same way at its own lattice constant (+0.2%), with a cutoff of 570 eV. Its points began at PBEsol's, and it had no search of its own for other sites or paths.", "RPBE": "Converged in the same way at its own lattice constant (+1.9%), with a cutoff of 420 eV. PBEsol's points didn't give its barriers, so it had a search of its own, from those paths.", "search": "The learned potential PET-MAD-S v1.6.0, corrected to this case's 11 PBEsol points, proposed the structures. From 6 unlike places it found 2 sites and traced 1 path between sites, and 4 exchanges with one surface atom, of which DFT followed the lowest if it came within about 0.6 eV of the hops. Every energy here is DFT's, but which sites a saddle joins, and the stability of each point in other directions, rest on that corrected potential. An exchange that DFT didn't follow can still end far below the adatom's lowest site.", "left_out": "The energies have no zero-point or thermal part, and no spin–orbit coupling. The cell is neutral, and the surface has no defects but those named."}, "known_errors": ["No measurement on a strained, capped, alloyed or partly covered metal was compared. Against 87 measured barriers on flat faces, mostly of metals, r²SCAN+rVV10's median error is 26% (0.08 eV), more often too high than too low, which misses our mark of 20%. Between cases that share an adatom or a substrate and differ by over 0.1 eV, it has the right order in 169 of 186 pairs, with a mean error of 47% of the mean difference. The measurements have errors too, and those of different laboratories sometimes differ severalfold. On the 67 that all three have, the median errors are 25% in r²SCAN+rVV10, 26% in PBEsol and 19% in RPBE.", "Against 26 measured adsorption energies of metal atoms, nearly all on metals, r²SCAN+rVV10's median error is 26% (0.53 eV; always guessing the measured median gives 15%), and it binds too strongly in 21. That misses our mark of 10%.", "A harder search from other starts, begun on another potential, was made for 24 random cases of this sort. It changed none of 31 barriers by over 0.03 eV, and 2 more had a value in only one of the searches. Rearranged structures are only met by chance, and it met one over 0.1 eV below the usual search's lowest in 1 of those cases. In one its lowest site was 1.6 eV (20%) higher.", "In 15 random cases on flat metals, two more layers with a finer k-mesh and more vacuum changed barriers by a mean of 0.01 eV (2% of their mean size) and at most 0.03 eV, and adsorption energies by a mean of 0.04 eV (1% or less of their mean size) and at most 0.14 eV. In 1 case the larger cell gave no barrier. In one more the two cells' lowest sites were unlike structures, 2.8 eV apart.", "In 11 random cases on flat metals, a wider cell changed barriers by a mean of 0.01 eV (3% of their mean size) and at most 0.07 eV, and adsorption energies by a mean of 0.04 eV (1% of their mean size) and at most 0.11 eV. In one more the two cells' lowest sites were unlike structures, 1.1 eV apart."], "meanings": "An adsorption energy is from the clean slab and the free atom, and is negative where the atom binds. A barrier for hopping is the highest saddle on the lowest route that was found from the adatom's lowest site to a copy of it, less that site's energy. A structure counts as rearranged, and not as a site, if an atom of the slab has left its place, or if the adatom lies over 2 Å below where it would touch the slab from above (by covalent radii).", "doubts": ["Some of these results are doubtful; see the notes after them."], "energies_eV": {"barrier for hopping, in the easiest direction": {"PBEsol": 0.236, "r²SCAN+rVV10": 0.25, "RPBE": 0.217}, "adsorption energy": {"PBEsol": -5.309, "r²SCAN+rVV10": -4.584, "RPBE": -4.07}}, "agreement_between_methods": ["The barrier for hopping spans 0.033 eV among these 3 methods, or 14% of their mean size.", "The adsorption energy spans 1.239 eV among these 3 methods, or 27% of their mean size.", "They agree on the sign of each energy that more than one of them gives."], "rates_per_second": {"about": "At 25, 100, 250 and 400 °C, for crossing one copy of that saddle from the site that its barrier counts from, by transition-state theory with no tunnelling or recrossing. Every method takes PBEsol's prefactors, which treat the adatom alone, on a held slab, as a quantum harmonic oscillator. The prefactors haven't been checked against measurements, and an error of 0.1 eV in a barrier changes a rate 49-fold at 25 °C and 5.6-fold at 400 °C.", "hopping, in the easiest direction": {"prefactor": "2.3e12, 2.3e12, 2.3e12, 2.3e12 (from vibrations of 2.8, 2.8 and 6.4 THz at the site, and 3.5 and 6.3 THz across the saddle)", "PBEsol": "2.3e8, 1.5e9, 1.2e10, 3.9e10", "r²SCAN+rVV10": "1.4e8, 9.5e8, 8.9e9, 3.0e10", "RPBE": "4.9e8, 2.7e9, 1.8e10, 5.4e10", "fastest_over_slowest": "3.6, 2.8, 2.1, 1.8"}}, "routes_in_PBEsol": {"barrier for hopping, in the easiest direction": "Routes of this height span the whole plane. On the corrected potential one of them has 2 moves, of 1.5 and 1.5 Å, and advances by (-2.7, 0.0) Å."}, "sites_and_saddles_in_PBEsol": {"lowest site": {"place": "an fcc hollow (above no atom of the second layer)", "nearest_neighbours_A": "3 Ir at 2.48", "height_over_the_clean_slab's_outermost_atom_A": 1.97, "most_displaced_atom_of_the_slab": "Ir, by 0.08 Å", "adatom's_Bader_charge_e": 0.1, "adatom's_Hirshfeld_moment_muB": 0.0, "change_in_the_work_function_eV": -0.63, "atoms_around_the_adatom_A": "Rh 0.00 0.00 0.00; Ir 0.00 1.59 -1.90; Ir 1.38 -0.80 -1.90; Ir -1.38 -0.80 -1.90; Ir 2.69 1.55 -1.96; Ir -2.69 1.55 -1.96; Ir 0.00 -3.11 -1.96"}, "saddle of the hop": {"energy_over_the_lowest_site_eV": 0.236, "place": "a bridge", "nearest_neighbours_A": "2 Ir at 2.41", "height_over_the_clean_slab's_outermost_atom_A": 1.96, "most_displaced_atom_of_the_slab": "Ir, by 0.10 Å", "adatom's_Bader_charge_e": 0.1, "adatom's_Hirshfeld_moment_muB": 0.0, "change_in_the_work_function_eV": -0.6, "adatom's_rough_share_of_the_motion_along_the_path": 0.94, "atoms_around_the_adatom_A": "Rh 0.00 0.00 0.00; Ir 0.73 1.23 -1.94; Ir -0.70 -1.25 -1.94; Ir -1.98 1.14 -1.90; Ir 1.99 -1.15 -1.90; Ir -0.67 3.49 -1.96; Ir -3.35 -1.16 -1.96; Ir 3.37 1.16 -1.95; Ir 0.68 -3.50 -1.95; Rh -0.67 0.39 -4.12"}, "other site 1": {"energy_over_the_lowest_site_eV": 0.014, "place": "an hcp hollow (above an atom of the second layer)", "nearest_neighbours_A": "3 Ir at 2.46", "height_over_the_clean_slab's_outermost_atom_A": 1.91, "most_displaced_atom_of_the_slab": "Ir, by 0.10 Å", "adatom's_Bader_charge_e": 0.09, "adatom's_Hirshfeld_moment_muB": 0.0, "change_in_the_work_function_eV": -0.62, "atoms_around_the_adatom_A": "Rh 0.00 0.00 0.00; Ir 1.41 0.81 -1.85; Ir -1.41 0.81 -1.85; Ir 0.00 -1.62 -1.85; Ir -2.69 -1.55 -1.91; Ir 2.69 -1.55 -1.91; Ir 0.00 3.10 -1.91; Rh 0.00 0.00 -4.06"}}, "in_the_other_searches": {"RPBE": {"lowest site": {"place": "an hcp hollow (above an atom of the second layer)", "nearest_neighbours_A": "3 Ir at 2.51", "size_of_the_adatom's_moment_muB": 0.0}, "saddle of the easiest hop": {"place": "a bridge", "nearest_neighbours_A": "2 Ir at 2.45", "size_of_the_adatom's_moment_muB": 0.0}}}, "clean_surface": {"work_function_eV": {"PBEsol": 5.62, "r²SCAN+rVV10": 5.64, "RPBE": 5.36}, "top_layer's_d_band_centre_from_the_Fermi_level_eV": {"PBEsol": {"Ir": -2.26}}, "largest_Hirshfeld_moment_of_an_atom_muB": {"PBEsol": 0.0, "r²SCAN+rVV10": 0.35, "RPBE": 0.0}}, "free_atom": {"moment_muB": {"PBEsol": 3.0, "r²SCAN+rVV10": 3.0, "RPBE": 3.0}}, "notes_on_the_results": {"doubts": ["For the lowest site, saddle of the hop, other site 1 and clean slab, the program warned in r²SCAN+rVV10 that it couldn't confirm the electronic state as the lowest.", "The clean slab is magnetic in r²SCAN+rVV10 (up to 0.35 μB on an atom), but not in PBEsol and RPBE. That magnetism may be an error of the functional, which its values then carry."]}, "run_times": ["r²SCAN+rVV10 relaxation of a bulk metal in the DFT code (1 atoms): 9 s on 8 vCPUs (AMD EPYC).", "r²SCAN+rVV10 relaxation of a clean slab (64 atoms): 2,018 s on 16 vCPUs (AMD EPYC).", "PBEsol relaxation of a bulk metal in the DFT code (1 atoms): 8 s on 8 vCPUs (AMD EPYC).", "PBEsol relaxation of a clean slab, 2 runs (64 atoms): 39 to 320 s each on 16 vCPUs (AMD EPYC).", "search for sites and paths on the learned potential PET-MAD-S v1.6.0 (65 atoms): 213 s on 8 vCPUs (AMD EPYC).", "PBEsol single points that steer the search in the DFT code, 2 runs (65 atoms): 113 to 136 s each on 16 vCPUs (AMD EPYC).", "search for sites and paths on the learned potential PET-MAD-S v1.6.0, corrected to the DFT points so far, 4 runs (65 atoms): 144 to 238 s each on 8 vCPUs (AMD EPYC, Intel Xeon).", "PBEsol points that settle a minimum, and its search for lower states, in the DFT code, 2 runs (65 atoms): 314 to 373 s each on 16 vCPUs (AMD EPYC).", "PBEsol points that settle a saddle, and its search for lower states, in the DFT code (65 atoms): 373 s on 16 vCPUs (AMD EPYC).", "PBEsol single point of a clean slab, with the search for lower states, in the DFT code (64 atoms): 293 s on 16 vCPUs (AMD EPYC).", "PBEsol states of a free atom in the DFT code (1 atoms): 15 s on 8 vCPUs (AMD EPYC).", "PBEsol single points for the adatom's vibrations in the DFT code, 2 runs (65 atoms): 171 to 178 s each on 16 vCPUs (AMD EPYC).", "r²SCAN+rVV10 single point of a clean slab, with the search for lower states, in the DFT code (64 atoms): 1,140 s on 16 vCPUs (AMD EPYC).", "r²SCAN+rVV10 states of a free atom in the DFT code (1 atoms): 56 s on 8 vCPUs (AMD EPYC).", "r²SCAN+rVV10 points that settle a minimum, and its search for lower states, in the DFT code, 2 runs (65 atoms): 1,457 to 1,467 s each on 16 vCPUs (AMD EPYC).", "r²SCAN+rVV10 points that settle a saddle, and its search for lower states, in the DFT code (65 atoms): 1,542 s on 16 vCPUs (AMD EPYC).", "RPBE relaxation of a bulk metal in the DFT code (1 atoms): 8 s on 8 vCPUs (AMD EPYC).", "RPBE relaxation of a clean slab, 2 runs (64 atoms): 64 to 472 s each on 16 vCPUs (AMD EPYC).", "RPBE single point of a clean slab, with the search for lower states, in the DFT code (64 atoms): 372 s on 16 vCPUs (AMD EPYC).", "RPBE states of a free atom in the DFT code (1 atoms): 13 s on 8 vCPUs (AMD EPYC).", "RPBE points that settle a minimum, and its search for lower states, in the DFT code, 2 runs (65 atoms): 315 to 431 s each on 16 vCPUs (AMD EPYC).", "RPBE points that settle a saddle, and its search for lower states, in the DFT code (65 atoms): 430 s on 16 vCPUs (AMD EPYC).", "RPBE single points that steer the search in the DFT code (65 atoms): 45 s on 16 vCPUs (AMD EPYC)."]}